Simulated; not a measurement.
{"formula": "LaNiTeO6", "space_group": "C2", "property": "lattice thermal conductivity", "of": {"temperature_K": 300}, "method": {"name": "the phonons' Boltzmann equation with three-phonon, four-phonon and isotope scattering but none by spins, and wave-like tunnelling between branches, on forces from r²SCAN+U", "program": "The DFT code, phono3py 4.13 and FourPhonon 1.3, with our own scripts for the force constants", "known_error": "In our test of r²SCAN near 300 K on 44 crystals that are bonded in three dimensions, it lay typically 13% above single crystals' measured values and 50% above polycrystals', and one in ten was off by a factor of 2. None of those was a metal or a magnet, or held hydrogen."}, "notes": ["The crystal is taken as perfectly ordered, and any mixing of its elements on one kind of site, as in a solid solution, would usually lower the conductivity, and greatly if their masses differ widely.", "The conductivity is a mean over directions, for the perfect lattice as it is at 0 K, whether or not that survives to this temperature.", "The force constants were fitted to the forces in 158 randomly displaced supercells, with Born charges found by perturbation theory with PBEsol+U, on the crystal as relaxed in that, with a U of 6.2 eV on Ni.", "The forces are those of the ferromagnetic state that was calculated, at 0 K. Heat that the spins carry is left out, and so is their scattering of phonons. That scattering would lower the lattice's part, above all where the spins are disordered. In our test at 300 K, MnF₂, MnO and MnTe, and NiO and Fe₂O₃ with a U, came out at 0.7 to 1.4 times their measured conductivities, but Cr₂O₃ at 3.4 times.", "The strongest bonds set the cubic forces' share, which says little of a loosely held atom.", "The carriers' medians are weighted by the heat that each mode carries, and that of the free path needn't be the product of the other two. These medians follow whichever modes still carry the heat, so more scattering can raise them.", "Branches are counted from the lowest at each wavevector.", "The phonons' mesh has 810 wavevectors, and a listed mode's share of the heat is that of all its equivalent wavevectors together. The modes nearest Γ also stand for the longer waves that the mesh misses, so their shares, and those of the lowest frequencies, depend on the mesh.", "Tunnelling between branches is in the conductivity, and is left out of the shares of the heat and of the medians.", "An element's sites are numbered in the order in which the structure lists them.", "The heat capacity and the diffusivity too are the vibrations' alone.", "Wavevectors q are in the reciprocal axes of the conventional cell. After ≡ comes the shortest equivalent one.", "The values leave out spin–orbit coupling.", "The remaining notes are on the crystal's structure and ground state.", "In our tests on oxides, the gap in r²SCAN with a U missed measured ones by 0.5 eV on average, and was about as often too wide as too narrow.", "r²SCAN+U can choose the wrong magnetic order, or give one to a crystal that really has none."], "caution": "The crystal's structure or ground state is in some doubt; see the notes after the results.", "structure": {"cell": {"a": 5.211, "b": 8.67, "c": 5.25, "beta": 91.53}, "sites": [["La", "2a", 0, 0, 0], ["Ni", "2b", 0, 0.6725, 0.5], ["Te", "2b", 0, 0.336, 0.5], ["O", "4c", 0.1257, 0.509, 0.7034], ["O", "4c", 0.1738, 0.1968, 0.7231], ["O", "4c", 0.1887, 0.8226, 0.6947]], "relaxed_in": "r²SCAN+U (U = 2.4 eV on Ni)", "starting_structure": "a calculated one from the Alexandria database"}, "values": {"conductivity_W_per_m_K": 6.2, "conductivity_by_axis_W_per_m_K": {"a": 6.3, "b": 6.2, "c": 6.1}, "isotopically_pure_conductivity_W_per_m_K": 6.2, "conductivity_in_100_nm_grains_W_per_m_K": 4.5, "conductivity_by_axis_within_one_100_nm_grain_W_per_m_K": {"a": 4.7, "b": 4.5, "c": 4.2}, "frequency_below_which_heat_is_carried_in_100_nm_grains_cm-1": {"50%": 77, "90%": 270}, "percent_of_heat_by_the_lowest_three_branches_in_100_nm_grains": 74, "lattice_thermal_diffusivity_mm2_per_s": 2.6, "isochoric_heat_capacity_MJ_per_m3_K": 2.37, "heat_carriers": {"median_free_path_nm": 26, "median_speed_km_per_s": 3.0, "median_lifetime_ps": 8.4, "percent_of_heat_capacity_that_carries_half_the_heat": 1.5}, "frequency_below_which_heat_is_carried_cm-1": {"50%": 64, "90%": 189}, "percent_of_heat_by_frequency_cm-1": {"0 to 50": 28, "50 to 100": 51, "100 to 150": 8, "150 to 200": 4, "200 to 250": 2, "250 to 300": 2, "300 to 350": 3, "over 350": 3}, "percent_of_heat_by_branch": {"1": 25, "2": 28, "3": 28, "4": 3, "5": 2, "6": 3, "7 to 27": 12}, "modes_that_carry_the_most_heat": [{"branch": 3, "at": "q = (0, 1/5, 0)", "equivalent_wavevectors": 2, "frequency_cm-1": 50, "speed_km_per_s": 6.3, "lifetime_ps": 38, "percent_of_heat": 4.2}, {"branch": 3, "at": "q = (0, 0, 1/9)", "equivalent_wavevectors": 2, "frequency_cm-1": 39, "speed_km_per_s": 5.4, "lifetime_ps": 50, "percent_of_heat": 3.7}, {"branch": 3, "at": "q = (1/9, 1/5, 0)", "equivalent_wavevectors": 4, "frequency_cm-1": 64, "speed_km_per_s": 5.9, "lifetime_ps": 17, "percent_of_heat": 2.7}, {"branch": 3, "at": "q = (1/9, 0, 0)", "equivalent_wavevectors": 2, "frequency_cm-1": 45, "speed_km_per_s": 6.2, "lifetime_ps": 27, "percent_of_heat": 2.6}, {"branch": 2, "at": "q = (0, 1/5, 1/9)", "equivalent_wavevectors": 4, "frequency_cm-1": 34, "speed_km_per_s": 3.7, "lifetime_ps": 27, "percent_of_heat": 1.7}, {"branch": 3, "at": "q = (0, 1/5, 1/9)", "equivalent_wavevectors": 4, "frequency_cm-1": 62, "speed_km_per_s": 5.8, "lifetime_ps": 11, "percent_of_heat": 1.6}, {"branch": 2, "at": "q = (1/9, 0, 1/9)", "equivalent_wavevectors": 2, "frequency_cm-1": 29, "speed_km_per_s": 3.2, "lifetime_ps": 61, "percent_of_heat": 1.3}, {"branch": 2, "at": "q = (1/9, 1/5, 0)", "equivalent_wavevectors": 4, "frequency_cm-1": 38, "speed_km_per_s": 4.0, "lifetime_ps": 16, "percent_of_heat": 1.2}], "heat_capacity_weighted_anharmonic_linewidth_percent_of_frequency": 1.5, "cubic_forces_at_classical_thermal_displacements_percent_of_harmonic": 14, "four_phonon_percent_of_heat_carrying_phonons_scattering": 4, "tunnelling_percent_of_conductivity": 3}, "ground_state": {"method": "r²SCAN+U", "program": "dft", "energy_above_hull_meV_per_atom": 0, "magnetic_order": "ferromagnetic", "kind_of_order_is_decided_in_this_method": false}, "notes_on_the_results": {"notes": ["The conductivity would be 4% higher without four-phonon scattering, and 1% higher in the relaxation-time approximation.", "Our own correction for the longest sound waves, which phono3py's mesh samples poorly, gives 12% of the conductivity.", "The grains' walls are taken to scatter every phonon. The conductivity in grains includes 0.21 W/(m K) of tunnelling, which was calculated again with the walls' scattering added to the modes' widths. The values by axis within one grain include tunnelling.", "Tunnelling isn't calculated again for the mean values without four-phonon scattering and with one isotope of each element, but is held at 0.20 W/(m K).", "By the fitted force constants, the lowest optical mode at Γ is 118 cm⁻¹, moving the atoms mostly along a, with 63% of its kinetic energy on La, 19% on O (11% on O2) and 13% on Te; and the lowest mode of the waves that double the cell, at q = (1, 0, 1/2) ≡ (0, 1, 1/2), is 11 cm⁻¹, with 47% of its kinetic energy on La, 24% on O (15% on O2) and 21% on Te. Under 40 cm⁻¹ the fit can be off by tens of cm⁻¹, and can hide a weak instability. A mode can be low because its atoms are heavy, so these shares needn't show which atom is held most loosely.", "A separate calculation of its harmonic spectrum, by frozen waves, found no imaginary mode at its own wavevectors.", "The remaining notes are on the crystal's structure and ground state.", "The magnetic order is undecided, since the lowest states are too close to rank with confidence.", "The gap depends on the order: in r²SCAN+U and on the same k-points, another state, with opposed spins and no net moment, has a gap that is 0.11 eV wider."]}, "run_times": {"this_property": ["Drawing of randomly displaced supercells: 1 s on 4 vCPUs (Intel Xeon).", "r²SCAN+U single point, 162 runs (spin-polarised): from 13 s (27 atoms, 24 k-points) to 58 s (45 atoms, 16 k-points) on 16 vCPUs (AMD EPYC), summing to 68 min.", "PBEsol+U single point, 5 runs (9 atoms, spin-polarised): from 8 s (45 k-points, light settings) to 33 s (384 k-points) on 4 vCPUs (AMD EPYC), summing to 79 s.", "PBEsol+U search for the lowest filling of the orbitals, 2 runs (9 atoms, 3×3×3 k-mesh, spin-polarised, light settings): 6 to 24 s each on 4 vCPUs (AMD EPYC).", "PBEsol+U relaxation, 2 runs (9 atoms, spin-polarised): 16 s (300 k-points, 2 steps) and 19 s (180 k-points, 8 steps) on 16 vCPUs (AMD EPYC).", "PBEsol+U single point with band energies (9 atoms, 300 k-points, bands at 301 k-points, spin-polarised): 27 s on 16 vCPUs (AMD EPYC).", "PBEsol+U single point with band energies, 2 runs (9 atoms, 300 k-points, spin-polarised): 23 s (bands at 15 k-points) and 36 s (bands at 39 k-points) on 4 vCPUs (AMD EPYC).", "PBEsol+U DFPT permittivity and Born charges with their ground state (9 atoms, 300 k-points, further k-points of its own for the field's response, spin-polarised): 56 s on 16 vCPUs (AMD EPYC).", "phono3py and FourPhonon, phonon Boltzmann transport with three-phonon scattering and randomly sampled four-phonon processes, after a fit of force constants to given forces (9 atoms, 810 three-phonon q-points): 4.8 min on 16 vCPUs (AMD EPYC).", "Together these used 20 vCPU-hours."]}}